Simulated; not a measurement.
{"property": "adsorption energy", "adsorbate": "RuO4", "adsorbate_name": "ruthenium tetroxide", "adsorbate_formula": "O4Ru", "surface": "a free monolayer of h-BN", "series": ["Adsorption of compounds of Ru on a free monolayer of h-BN, changing the ligands", "Adsorption of RuO4 on layered materials, changing the material"], "definition": "The energy of the slab with one adsorbate, less those of the relaxed clean slab and the free adsorbate, so that a negative one means binding. It has no zero-point, thermal or spin–orbit term.", "method": "Plane-wave PAW DFT, with a dipole correction and Gaussian smearing of 0.01 eV, extrapolated to none. r²SCAN+rVV10 relaxed the slabs at a cutoff of 570 eV with the Γ point. rev-vdW-DF2, RPBE-D3, HSE06-D3 and ωB97M-V are self-consistent single points on those structures, at 510 eV (570 for ωB97M-V). D3 is the dftd3 library's, with zero damping for RPBE and Becke–Johnson damping for HSE06. The free adsorbate is in a box, at Γ. The DFT code's cutoffs are the middle of a smooth edge, and its single points have its search for lower electronic states. The slab's runs have no spin, and that with the adsorbate was tested for a magnetic state.", "slab": "The sheet has the bulk crystal's lattice, and one atom is held so that it can't drift. Its cell has 25 B and 25 N, and one adsorbate on one side, which is 0.74 per nm².", "search": "The learned potential PET-MAD with D3 and another learned potential proposed poses from 208 starts and 48 further moves. DFT took a few steps in 10 trials, and went on to relax 4. The search was for the whole molecule, and didn't look for its reactions, whose products may lie much lower. Starts were put in contact, so a barrier may lie between the gas and a structure here.", "known_errors": "Against 9 measured energies of hydrocarbons, N₂ and CO on graphite or graphene, r²SCAN+rVV10 passed our check. It missed them by 0.01 eV on average (3% of their mean), and changes between like cases by 0.02 eV (7%). The other methods' errors in the energies were 6% in rev-vdW-DF2 and 6% in RPBE-D3. None of those adsorbates had Ru, so this case counts as unchecked. In 76 adsorptions of molecules on silicon and, less often, its oxide and nitride, mostly weak ones, the mean differences from our values corrected to CCSD(T) were 8% (0.05 eV) for r²SCAN+rVV10, 10% for rev-vdW-DF2, 12% for ωB97M-V, 15% for RPBE-D3 and 17% for HSE06-D3. In 70 random cases, two searches that were at least as thorough as this one differed by over 0.05 eV in five (by up to 1.2 eV, or about 50%), and in a sixth only one of them found a minimum with the molecule whole. So a lower structure is missed in a few per cent or more. In 25 cases, 1.3 to 2 times the area moved the energy by 0.02 eV on average (1%), and 0.19 at most. In 27 cases on nine crystalline faces, a slab half as thick again moved it by 0.01 eV on average (1%) and 0.08 at most, but on rutile TiO₂(110) the thickness moved it by up to 0.3 eV (12%).", "adsorption_energy_eV": {"r²SCAN+rVV10": -0.36, "rev-vdW-DF2": -0.29, "RPBE-D3": -0.37, "HSE06-D3": -0.36, "ωB97M-V": -0.34}, "agreement": "The 5 functionals agree on the sign. They span 0.08 eV, or 22% of r²SCAN+rVV10's value.", "in_r²SCAN+rVV10": {"geometry": {"about": "A bond here is a distance within 0.4 Å of the sum of two covalent radii, or 0.3 Å with H.", "binding": "No atom of it is within bonding distance of the surface, and it has no ordinary hydrogen bond.", "pair_that_comes_nearest_to_a_bond_ang": {"adsorbate O to surface B": 2.91}, "height_of_its_lowest_O_over_the_outermost_B_and_N_ang": 2.89, "its_most_changed_bonds_free_and_adsorbed_ang": {"Ru–O": [[1.682, 1.685], [1.682, 1.685], [1.682, 1.685], [1.682, 1.683]]}, "largest_move_in_the_slab_but_for_H_ang": {"N": 0.02}, "shortest_distance_to_its_periodic_images_ang": 9.76}, "parts_of_the_energy_eV": {"straining_the_slab": 0.0, "straining_the_adsorbate": 0.0, "joining_the_two_in_those_shapes": -0.36}, "rVV10's_term_within_the_whole_eV": -0.21, "bader_charges_e": {"net_on_the_adsorbate's_atoms": -0.07}, "dipole_of_the_free_adsorbate_debye": 0.0, "shift_of_the_vacuum_level_on_adsorption_eV": 0.09, "vibrations": {"about": "Harmonic and unscaled. The slab is fixed. Modes against the surface are rough, and those under 100 cm⁻¹ aren't listed.", "free_per_cm": [987, 986, 986, 966, 363, 363, 363, 336, 336], "adsorbed_per_cm": [983, 976, 976, 952, 360, 360, 345, 333, 333], "change_of_zero_point_energy_on_adsorption_eV": 0.01}, "structure": {"about": "In Å, from the slab's nearest atom, with z along the outward normal.", "cell_ang": [[12.503, 0.0, 0.0], [-6.251, 10.828, 0.0], [0.0, 0.0, 17.0]], "adsorbate": ["Ru 1.27 0.73 3.47", "O 2.64 -0.06 2.90", "O -0.11 -0.06 2.91", "O 1.27 0.74 5.15", "O 1.27 2.32 2.90"], "nearest_atoms_of_the_slab": ["B 0.00 0.00 0.00", "B 2.50 0.00 -0.01", "B 1.25 2.17 -0.01", "N 1.25 3.61 -0.02", "N 3.75 -0.72 -0.02", "N -1.25 -0.72 -0.01", "N 0.00 1.45 0.00", "N 1.25 -0.72 0.00", "N 2.50 1.45 -0.01", "B 3.75 -2.16 0.00", "B 2.50 4.33 -0.01", "B 5.00 0.00 -0.01", "B 0.00 4.33 0.00", "B -2.50 0.00 0.01", "B -1.25 -2.16 0.01", "B -1.25 2.17 0.01", "B 1.25 -2.17 0.01", "B 3.75 2.17 -0.01"]}}, "orbital_levels_from_the_vacuum_eV": {"about": "A thin slab's edges differ from a thick crystal's, and may be those of either face. An empty level within 1.2 eV of the vacuum is left out.", "r²SCAN+rVV10": {"clean_slab_over_the_whole_zone": {"highest_filled": -6.03}, "free_adsorbate": {"highest_filled": -9.23, "lowest_empty": -5.73}, "clean_slab_on_the_mesh": {"highest_filled": -6.44}, "with_the_adsorbate_on_the_mesh": {"highest_filled": -6.53, "lowest_empty": -5.66, "shares_of_those_on_the_adsorbate": [0.0, 0.98]}}, "HSE06": {"clean_slab_over_the_whole_zone": {"highest_filled": -6.57}, "free_adsorbate": {"highest_filled": -10.05, "lowest_empty": -5.56}, "clean_slab_on_the_mesh": {"highest_filled": -7.0}, "with_the_adsorbate_on_the_mesh": {"highest_filled": -7.05, "lowest_empty": -5.51, "shares_of_those_on_the_adsorbate": [0.0, 0.99]}}}, "runs_below": "They are those on the slab with its adsorbate, and any that ran out of memory. The references' had like inputs, and are left out with their warnings. The first steps were stopped after six on purpose, which the DFT code can call a failure.", "run_times": ["relaxations with a learned potential, and not DFT (55 atoms): 18 s on one shared H100.", "search for poses with the learned potential PET-MAD-S 1.6.0 and D3 (55 atoms): 697 s on 16 vCPUs (AMD EPYC).", "r²SCAN+rVV10 first steps from several poses in the DFT code, 3 runs (55 atoms): 126 to 233 s each on 8 vCPUs (AMD EPYC, Intel Xeon).", "r²SCAN+rVV10 relaxation, 3 runs (55 atoms): 21 to 147 s each on 8 vCPUs (Intel Xeon).", "r²SCAN+rVV10 forces at displaced structures, for vibrations, in the DFT code (55 atoms): 1,130 s on 8 vCPUs (Intel Xeon).", "r²SCAN+rVV10 single point, 2 runs (55 atoms): 155 to 329 s each on 8 vCPUs (Intel Xeon).", "rev-vdW-DF2 and RPBE single points (55 atoms): 28 s on 8 vCPUs (Intel Xeon).", "HSE06 single point (55 atoms): 99 s on 8 vCPUs (AMD EPYC).", "ωB97M-V single point (55 atoms): 209 s on 8 vCPUs (AMD EPYC)."]}